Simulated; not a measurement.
{"material": "amorphous SiO₂/largely crystalline HfO₂ with an oxide layer of 75% Y and 25% Ta", "family": "dipole layers between amorphous silica and largely crystalline hafnia", "design": {"dopant": "Y", "codopant": "Ta", "share": 25}, "added_cations_1e14_per_cm2": {"Ta": 1.81, "Y": 5.44}, "method": "Learned potentials made this structure. NEP89 quenched the two films, and PET-MAD relaxed them, and then, with every mass set to 25 u, melted the middle of the stack at 5000 K, held it at 3200 K for 4.5 ps, cooled it to 1400 K in 9 ps and then to 100 K, and relaxed it. r²SCAN at 500 eV (PAW, Γ point, dipole correction) then relaxed it for up to 12 steps, towards 0.12 eV/Å. Atoms tagged 0 stayed where the potentials put them, and those tagged 2 moved as one body. The undoped stacks' and crystalline oxides' values were calculated beforehand in the DFT code, with the same PAW files. A threshold shift is the vacuum step of a blank, which is the same stack with a layer of HfO₂, less this stack's.", "check_against_measurements": "This method missed its check: for six elements, differences between mean shifts were 0.32 V off, where 0.25 was allowed and predicting no change gives 0.44. That supports a large change's direction, and not its size. The other quantities are unchecked. Measured with Y alone, in other stacks: −0.14 V for 0.1 nm of its oxide, and −0.22 V for 0.7 nm (Zheng et al., IEEE Transactions on Electron Devices, 2022).", "limits": "There is no silicon channel, gate metal or fixed charge, and the layer was put at the interface by hand. The potentials have no explicit long-range electrostatics. PET-MAD's energies favour large dipoles more than r²SCAN's do, so it probably exaggerates differences between layers. The slab's free faces can set its gap. The melt's height is fixed by an assumed volume for each oxide, which the added thickness mostly repeats.", "note": "This is one small glass. Its step scatters from glass to glass by 0.6 to 1.2 V, depending on the layer, so only the mean of many is a prediction. A state's shares are as the DFT code divides it among the atoms, and another division would give other shares.", "zero_of_the_shifts": "The blank only adds HfO₂ to HfO₂, which should shift nothing, yet its vacuum step lies 0.26 ± 0.05 V from that of the stack with no layer, for an unknown cause. So the zero of these shifts is unsure by about that much, and those from the blank were mostly more negative than the measured ones. This layer's mean shift is negative from the blank and positive from the stack with no layer, so the calculation doesn't show which way it moves a threshold.", "threshold_shift_of_all_cells_V": {"mean": -0.205, "standard_error": 0.072, "cells": 128, "mean_from_the_stack_with_no_layer": 0.06}, "r2SCAN": {"vacuum_step_hafnia_less_silica_eV": -1.758, "slab_gap_eV": 4.12, "highest_filled_state_shares": {"Si": 0.0, "O": 0.94, "Hf": 0.04, "Ta": 0.0, "Y": 0.01}, "lowest_empty_state_shares": {"Si": 0.02, "O": 0.34, "Hf": 0.1, "Ta": 0.53, "Y": 0.01}, "threshold_shift_V": 0.064, "largest_force_left_eV_per_angstrom": 0.074, "dopants": {"Ta": {"effective_coordination_number": 5.37, "oxygen_bond_angstrom": 1.968, "share_of_its_oxygens_on_Si": 0.42, "share_of_its_oxygens_on_Hf": 0.5}, "Y": {"effective_coordination_number": 5.79, "oxygen_bond_angstrom": 2.294, "share_of_its_oxygens_on_Si": 0.27, "share_of_its_oxygens_on_Hf": 0.67}}, "Si_O_Si_bridges": 43, "oxygens_on_one_Si": 10, "O_O_bonds": 0}, "structure_from_the_learned_potentials": {"cell_angstrom": [10.5, 10.5, 30.0], "elements": "Si O O O O O Si O O O O O Si Si O Si O O O Si O O O Si O Si Si Si O O Si Si O Si Si Si O O O Si Si O Si O O Si O O O O O Si O Si O O O O Si O Si O Si O O O O O O O O O O O O O O O Hf Hf O O O O O Hf Hf Hf Hf O O O O O O O Hf O Hf Hf O Hf O Hf Hf O O O O O Hf O O O O O O Hf O O O Hf O O Hf Hf O Hf O O Hf O Hf Hf O Hf O O O O O O Hf Hf Ta O O Y O O O O Y Ta Y O O O O O Y O O O Y Y", "tags": "1101111100111111100001001000011101100010000010000010101010100010111001111112221212212121112122112122222122211121121221121211111222122122111222111111111111111111111111", "positions_angstrom": [[9.673, 2.611, 11.545], [10.441, 3.963, 14.904], [5.498, 1.942, 8.05], [5.33, 7.528, 12.095], [8.134, 2.087, 11.472], [3.576, 7.898, 10.203], [2.495, 6.785, 9.72], [9.384, 1.91, 16.784], [8.62, 5.064, 6.95], [3.021, 6.167, 8.256], [6.805, 2.224, 16.596], [7.04, 4.455, 11.567], [4.97, 8.471, 10.819], [6.978, 2.952, 12.215], [3.416, 5.933, 13.248], [9.042, 9.422, 14.847], [8.802, 6.605, 11.806], [2.45, 4.68, 6.047], [6.457, 4.384, 8.279], [3.416, 8.642, 6.511], [3.221, 0.674, 7.69], [8.25, 5.754, 9.5], [1.993, 8.897, 7.307], [6.089, 3.212, 7.228], [0.424, 0.093, 18.323], [8.752, 9.887, 7.572], [2.376, 6.126, 6.741], [6.188, 8.374, 8.062], [5.011, 3.895, 6.224], [3.855, 1.642, 10.179], [1.987, 5.511, 12.567], [4.378, 1.015, 11.589], [9.232, 0.253, 6.272], [8.389, 5.258, 11.017], [9.605, 6.88, 13.184], [0.744, 7.982, 7.834], [3.233, 3.182, 8.042], [9.786, 8.64, 7.744], [1.091, 7.548, 9.366], [7.53, 5.58, 8.066], [8.826, 3.444, 6.851], [0.48, 1.343, 7.89], [0.002, 1.269, 6.33], [3.533, 9.895, 5.48], [2.193, 5.737, 10.939], [3.462, 3.5, 6.443], [7.404, 2.807, 6.38], [4.726, 8.61, 7.444], [8.807, 0.345, 8.891], [3.287, 2.171, 5.536], [8.37, 0.105, 18.797], [3.953, 1.818, 8.591], [10.342, 2.221, 12.932], [2.821, 0.724, 6.084], [1.797, 3.954, 13.011], [9.991, 2.781, 5.923], [3.389, 0.94, 12.82], [9.069, 2.975, 8.393], [4.339, 7.286, 13.379], [6.768, 6.92, 7.644], [9.789, 1.638, 8.95], [0.836, 6.633, 6.903], [0.829, 3.029, 13.968], [7.237, 9.408, 7.398], [4.946, 10.031, 11.253], [10.469, 1.857, 10.374], [0.646, 6.352, 13.061], [3.229, 7.18, 5.83], [1.272, 0.677, 5.569], [7.937, 10.495, 14.403], [7.262, 2.982, 13.81], [6.114, 8.399, 9.673], [8.897, 3.477, 18.82], [9.258, 5.405, 20.756], [0.794, 1.667, 20.547], [10.064, 5.401, 24.47], [2.007, 5.407, 24.509], [7.575, 3.659, 22.701], [2.309, 2.15, 19.391], [0.859, 0.152, 24.09], [6.358, 3.859, 18.514], [10.102, 3.651, 22.513], [2.008, 8.901, 24.51], [6.358, 4.929, 15.714], [4.809, 5.413, 24.451], [9.955, 0.091, 20.291], [3.44, 8.906, 22.975], [10.083, 3.443, 20.459], [4.259, 7.195, 16.555], [5.326, 7.17, 14.73], [4.81, 1.912, 24.453], [8.854, 8.978, 20.96], [10.101, 7.153, 22.513], [4.85, 7.158, 22.493], [6.198, 8.764, 20.009], [8.822, 1.846, 20.866], [8.692, 5.409, 22.997], [6.164, 1.823, 20.016], [8.692, 1.909, 22.997], [0.86, 7.154, 24.092], [7.577, 7.161, 22.702], [6.1, 0.161, 24.085], [4.809, 8.91, 24.449], [4.147, 0.597, 16.957], [0.861, 3.653, 24.092], [2.321, 0.153, 22.692], [4.849, 3.656, 22.497], [3.798, 5.305, 16.789], [1.332, 3.965, 19.696], [3.672, 5.405, 20.744], [6.102, 3.66, 24.084], [5.755, 10.428, 18.125], [8.652, 7.531, 18.916], [7.249, 5.411, 24.514], [3.772, 1.973, 20.874], [2.324, 3.656, 22.695], [10.064, 8.909, 24.469], [7.319, 8.933, 18.353], [4.35, 2.268, 15.914], [2.011, 1.902, 24.509], [0.806, 9.06, 20.378], [6.102, 7.161, 24.082], [3.912, 7.312, 18.672], [2.518, 7.894, 16.545], [4.908, 7.183, 20.429], [7.583, 1.966, 18.462], [4.729, 10.119, 15.387], [3.441, 1.906, 22.978], [7.252, 1.912, 24.519], [7.573, 0.162, 22.703], [5.163, 3.684, 20.323], [7.249, 8.912, 24.515], [3.44, 5.408, 22.977], [4.933, 0.082, 20.243], [2.321, 7.156, 22.69], [8.691, 8.912, 22.996], [6.305, 7.362, 17.306], [3.906, 3.462, 18.721], [6.193, 5.574, 20.382], [4.848, 0.159, 22.496], [10.069, 1.903, 24.466], [10.1, 0.149, 22.51], [10.108, 7.418, 20.389], [5.157, 3.792, 16.863], [0.554, 1.093, 16.659], [9.575, 8.44, 13.625], [8.549, 6.188, 14.269], [2.449, 10.179, 14.316], [8.232, 8.457, 15.978], [0.978, 6.875, 19.024], [10.427, 10.07, 15.424], [1.728, 2.342, 17.5], [7.878, 5.458, 18.963], [7.37, 6.616, 15.725], [2.545, 5.446, 18.734], [3.274, 8.458, 13.496], [9.623, 4.214, 11.265], [3.775, 8.93, 20.869], [5.637, 1.987, 12.152], [3.345, 0.316, 18.945], [8.498, 3.628, 15.576], [1.41, 1.783, 14.854], [8.489, 5.638, 16.818], [2.327, 10.434, 16.535], [6.168, 1.11, 14.538], [1.972, 8.887, 18.472]]}, "structure_after_r2SCAN": {"cell_angstrom": [10.5, 10.5, 30.0], "elements": "Si O O O O O Si O O O O O Si Si O Si O O O Si O O O Si O Si Si Si O O Si Si O Si Si Si O O O Si Si O Si O O Si O O O O O Si O Si O O O O Si O Si O Si O O O O O O O O O O O O O O O Hf Hf O O O O O Hf Hf Hf Hf O O O O O O O Hf O Hf Hf O Hf O Hf Hf O O O O O Hf O O O O O O Hf O O O Hf O O Hf Hf O Hf O O Hf O Hf Hf O Hf O O O O O O Hf Hf Ta O O Y O O O O Y Ta Y O O O O O Y O O O Y Y", "tags": "1101111100111111100001001000011101100010000010000010101010100010111001111112221212212121112122112122222122211121121221121211111222122122111222111111111111111111111111", "positions_angstrom": [[9.788, 2.792, 11.47], [10.383, 4.21, 14.765], [5.498, 1.942, 8.05], [5.342, 7.687, 12.046], [8.247, 2.301, 11.464], [3.589, 8.035, 10.127], [2.532, 6.873, 9.693], [9.353, 2.407, 16.695], [8.62, 5.064, 6.95], [3.021, 6.167, 8.256], [6.763, 2.76, 16.597], [7.187, 4.681, 11.557], [4.98, 8.594, 10.754], [7.062, 3.163, 12.147], [3.448, 6.226, 13.3], [9.009, 9.834, 14.633], [8.954, 6.82, 11.711], [2.45, 4.68, 6.047], [6.457, 4.384, 8.279], [3.416, 8.642, 6.511], [3.221, 0.674, 7.69], [8.311, 5.846, 9.446], [1.993, 8.897, 7.307], [6.089, 3.212, 7.228], [0.351, 0.685, 18.243], [8.752, 9.887, 7.572], [2.376, 6.126, 6.741], [6.188, 8.374, 8.062], [5.011, 3.895, 6.224], [3.795, 1.688, 10.195], [2.038, 5.796, 12.591], [4.509, 1.15, 11.566], [9.232, 0.253, 6.272], [8.535, 5.445, 10.974], [9.667, 7.226, 13.11], [0.744, 7.982, 7.834], [3.233, 3.182, 8.042], [9.786, 8.64, 7.744], [1.098, 7.578, 9.366], [7.53, 5.58, 8.066], [8.826, 3.444, 6.851], [0.48, 1.343, 7.89], [0.002, 1.269, 6.33], [3.533, 9.895, 5.48], [2.282, 5.904, 10.972], [3.462, 3.5, 6.443], [7.404, 2.807, 6.38], [4.726, 8.61, 7.444], [8.807, 0.345, 8.891], [3.287, 2.171, 5.536], [8.273, 0.702, 18.701], [3.953, 1.818, 8.591], [10.503, 2.422, 12.832], [2.821, 0.724, 6.084], [1.872, 4.246, 13.028], [9.991, 2.781, 5.923], [3.843, 1.064, 13.028], [9.069, 2.975, 8.393], [4.396, 7.552, 13.358], [6.768, 6.92, 7.644], [9.789, 1.638, 8.95], [0.836, 6.633, 6.903], [0.862, 3.308, 13.899], [7.237, 9.408, 7.398], [4.992, 10.159, 11.155], [10.515, 1.918, 10.339], [0.718, 6.682, 13.064], [3.229, 7.18, 5.83], [1.272, 0.677, 5.569], [7.811, 10.812, 14.188], [7.179, 3.185, 13.76], [6.153, 8.444, 9.662], [8.755, 4.088, 18.706], [9.127, 6.041, 20.63], [0.664, 2.339, 20.423], [9.93, 6.053, 24.338], [1.873, 6.058, 24.377], [7.441, 4.31, 22.569], [2.169, 2.796, 19.231], [0.725, 0.803, 23.958], [6.196, 4.473, 18.405], [9.967, 4.302, 22.38], [1.874, 9.552, 24.377], [6.388, 5.322, 15.539], [4.674, 6.064, 24.319], [9.86, 0.726, 20.171], [3.305, 9.557, 22.842], [9.97, 4.094, 20.308], [4.244, 7.988, 16.409], [5.428, 7.564, 14.666], [4.676, 2.564, 24.32], [8.723, 9.615, 20.813], [9.967, 7.804, 22.381], [4.716, 7.809, 22.36], [6.068, 9.366, 20.004], [8.691, 2.485, 20.723], [8.558, 6.06, 22.865], [6.008, 2.486, 20.002], [8.557, 2.56, 22.864], [0.725, 7.805, 23.959], [7.443, 7.812, 22.569], [5.966, 0.812, 23.952], [4.675, 9.562, 24.316], [4.038, 1.125, 16.954], [0.726, 4.304, 23.959], [2.187, 0.804, 22.559], [4.715, 4.308, 22.364], [3.939, 5.996, 16.67], [1.169, 4.606, 19.413], [3.505, 6.055, 20.557], [5.967, 4.311, 23.952], [5.657, 11.082, 18.161], [8.585, 8.121, 18.797], [7.115, 6.062, 24.382], [3.598, 2.639, 20.749], [2.189, 4.308, 22.562], [9.93, 9.561, 24.336], [7.208, 9.517, 18.411], [4.383, 2.662, 15.777], [1.876, 2.554, 24.377], [0.689, 9.679, 20.29], [5.967, 7.812, 23.949], [3.823, 8.039, 18.49], [2.388, 8.376, 16.352], [4.729, 7.796, 20.302], [7.434, 2.558, 18.477], [4.642, 10.267, 15.664], [3.306, 2.557, 22.845], [7.117, 2.564, 24.387], [7.439, 0.814, 22.57], [4.986, 4.347, 20.173], [7.114, 9.563, 24.383], [3.305, 6.059, 22.844], [4.793, 0.727, 20.176], [2.186, 7.807, 22.557], [8.557, 9.563, 22.863], [6.338, 7.935, 17.23], [3.75, 4.077, 18.556], [6.036, 6.221, 20.252], [4.714, 0.81, 22.363], [9.934, 2.554, 24.333], [9.965, 0.801, 22.378], [10.004, 8.031, 20.266], [5.115, 4.332, 16.678], [0.484, 1.583, 16.529], [9.64, 8.826, 13.452], [8.584, 6.592, 14.19], [2.371, 10.35, 14.405], [8.281, 8.839, 15.742], [0.912, 7.491, 18.94], [10.35, 10.55, 15.263], [1.717, 2.839, 17.296], [7.728, 6.071, 18.825], [7.363, 7.097, 15.609], [2.439, 6.073, 18.418], [3.375, 8.759, 13.505], [9.773, 4.394, 11.18], [3.614, 9.56, 20.74], [5.752, 2.204, 11.906], [3.223, 0.949, 18.881], [8.402, 4.047, 15.496], [1.51, 2.096, 14.773], [8.427, 6.09, 16.734], [2.241, 10.867, 16.541], [5.965, 1.39, 14.381], [1.882, 9.46, 18.416]]}, "run_times": ["melt and quench of 2 cells with the learned potential PET-MAD, 64 runs (166 atoms): 3,038 to 5,411 s each on 4 vCPUs (AMD EPYC).", "r²SCAN relaxation, 128 runs (166 atoms): 117 to 782 s each on 16 vCPUs (AMD EPYC, Intel Xeon).", "HSE06 single point, 4 runs (166 atoms): 373 to 841 s each on 16 vCPUs (AMD EPYC, Intel Xeon)."]}